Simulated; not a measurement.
{"formula": "Ti3NiZn2", "space_group": "P4/mmm", "property": "optical response and colour of a metal", "method": {"name": "r²SCAN", "program": "dft", "known_error": "In our tests on 21 metals, its reflectance near 633 nm missed the measured one by 4 percentage points in the median, but by 19 to 28 in copper, TiN and AuAl₂, and in an earlier test by 38 in VN."}, "notes": ["The spectrum is that of independent particles, without local fields or spin–orbit coupling. The free electrons' damping isn't calculated, but taken as 0.1 eV. The transitions between bands are smeared by 0.1 eV, and their lifetimes, which would smooth peaks and dips, are left out.", "A reflectance is a flat surface's at normal incidence, and the colour is that of its mirror reflection in daylight. They and ε are means over polarisations. The film is free-standing and has that mean ε, and the sunlight is AM1.5G. The sphere is far smaller than the wavelength, and a value for a range is a mean over photon energy. The dip is the lowest clear local minimum from 390 to 750 nm, and its place is only rough.", "These are the figures of the magnetic order that is given, and can change much with that order. The plasma energy and colour can be far off if the moments are false.", "The lowest plasmon is taken as the first energy at which ε₁ rises through zero with an ε₂ under 2, or under 5 if that zero is sharp. The strongest peak of energy loss can lie far higher. Over 8 eV ε₁ often grazes zero, so the plasmon can be many eV wide, and another zero could have counted. Its energy hasn't been tested against measurement.", "The remaining notes are on the crystal's structure and ground state.", "r²SCAN can give a metal moments that are too large, or that the real one lacks, and can choose the wrong order."], "values": {"unscreened_plasma_energy_of_free_electrons_eV": 2.82, "least_unscreened_plasma_energy_over_polarisations_eV": 1.53, "polarisation_of_plasmon_and_onset": "across c", "lowest_plasmon_eV": 14.82, "interband_onset_eV": null, "reflectance_percent": {"450 nm": 47, "550 nm": 49, "633 nm": 53, "650 nm": 53}, "permittivity_at_633_nm": {"ε1": 1.7, "ε2": 20}, "dip_in_reflectance": {"wavelength_nm": 390, "reflectance_percent": 46}, "interband_ε2": {"0.5 eV": 41, "0.75 eV": 35, "1 eV": 33, "1.25 eV": 32, "1.5 eV": 25, "2 eV": 20, "3 eV": 15, "5 eV": 7.5}, "colour_CIELAB": {"L*": 76, "a*": 2, "b*": 3, "C*": 3}, "sunlight_absorbed_by_an_opaque_piece_percent": 46, "daylight_through_a_10_nm_film_percent": 26, "width_of_hyperbolic_range_eV": 0.0, "absorption_of_a_small_sphere_in_water_um2_per_um3": {"400 to 700 nm": 15, "700 to 1350 nm": 4.9}, "mean_interband_ε2_from_800_to_2500_nm": 33}, "structure": {"cell": {"a": 3.063, "c": 9.457}, "sites": [["Ti", "1a", 0, 0, 0], ["Ti", "2g", 0, 0, 0.3482], ["Ni", "1d", 0.5, 0.5, 0.5], ["Zn", "2h", 0.5, 0.5, 0.1746]], "relaxed_in": "r²SCAN", "starting_structure": "a calculated one from the Alexandria database"}, "ground_state": {"method": "r²SCAN", "program": "dft", "energy_above_hull_meV_per_atom": 40, "magnetic_order": "ferrimagnetic"}, "notes_on_the_results": {"notes": ["The free electrons' plasma energy is 2.82 eV (3.3 across c and 1.5 along c). The plasmon is given for light polarised across c, where the crystal conducts best. That polarisation's ε₁ first rises through zero at 0.77 eV, but with an ε₂ of 30 that is too damped to count as a plasmon. The lowest zero that is sharp, or has little loss, is the plasmon at 14.82 eV.", "Up to 8 eV, the mean ε₂ of the transitions between bands has a local peak of 9.9 at 6.8 eV. For light polarised across c, the ε₂ of the transitions between bands is already over 1 at 0.3 eV, the lowest energy that is looked at, so no onset is given. A clear window, in which it stays under 1 just above the plasmon, is looked for only where the plasmon lies under 5 eV.", "At 633 nm, by axis, ε is 2.9 + 21i across c and −0.62 + 20i along c.", "The absorption of a small sphere of it in water has no strong, clear peak between 0.5 and 5 eV, but rises to 61 μm² per μm³ by 5 eV. The sphere's plasmon needs ε₁ near −3.5 and a small ε₂.", "From 1.59 eV to 2.27 eV, ε₁ is negative for one polarisation and positive for another, and that is the widest of several such stretches. But to count as hyperbolic it has to be larger in size than ε₂ in both, and no such range is 0.05 eV wide. Within that stretch it comes nearest at 1.92 eV, where ε is 3.5 + 21i across c and −0.68 + 20i along c."]}, "run_times": {"this_property": ["r²SCAN single point with independent-particle optics (6 atoms, 1,024 k-points, 89 bands, k·p interpolation between the k-points, spin-polarised): 2.4 min on 4 vCPUs (Intel Xeon)."]}}